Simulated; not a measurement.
{"formula": "BaGd2CoO5", "space_group": "Immm", "property": "magnetic ground state among collinear orders", "method": {"name": "r²SCAN+U (U = 2.3 eV on Co)", "program": "dft", "known_error": "On oxides and halides with a U in our tests, it told rightly whether a magnet has a net moment or is an antiferromagnet in 158 of 184, missed measured ordered moments by 0.3 μB on average, and gave an order to 10 of 11 that really have none. Its competing phases and elements may have used one too. Put on one zero, their energies agreed within 0.13 meV per atom in nine of ten, but about one magnetic run in fifty ended in another state."}, "notes": ["The moments are spins alone, and a site's is that within a sphere whose radius is about 0.4 of its atom's shortest bond.", "A label such as O2 counts that element's sites, in the structure's order.", "In our tests on oxides, the gap in r²SCAN with a U missed measured ones by 0.5 eV on average, and was about as often too wide as too narrow."], "caution": "Some of these results are doubtful; see the notes after them.", "values": {"magnetic_order": "antiferromagnetic", "kind_of_order_is_decided_in_this_method": true, "net_moment_μB_per_formula_unit": 0.0, "site_moments_μB": {"Gd": [6.86, -6.86], "Co": [2.45, -2.45], "O2": [0.03, -0.03]}, "list_of_orders": [{"order": "the ground state's order (spins opposed in all of the Co–Co pairs at 3.79 Å, none at 5.84 Å, half at 6.77 Å, half of the Gd–Gd pairs at 3.64 Å, all at 4.73 Å and none of the Co–Gd pairs at 4.51 Å)", "energy_meV_per_magnetic_atom": -21}, {"order": "spins opposed in all of the Co–Co pairs at 3.79 Å, all at 5.84 Å, half at 6.77 Å, half of the Gd–Gd pairs at 3.64 Å, all at 4.73 Å and half of the Co–Gd pairs at 4.51 Å", "energy_meV_per_magnetic_atom": -17.0}, {"order": "spins opposed in all of the Co–Co pairs at 3.79 Å, all at 5.84 Å, half at 6.77 Å, half of the Gd–Gd pairs at 3.64 Å, none at 4.73 Å and half of the Co–Gd pairs at 4.51 Å", "energy_meV_per_magnetic_atom": -16.8}, {"order": "parallel spins", "energy_meV_per_magnetic_atom": 0}, {"order": "Co opposed to Gd (spins opposed in none of the Co–Co pairs at 3.79 Å, none at 5.84 Å, none at 6.77 Å, none of the Gd–Gd pairs at 3.64 Å, none at 4.73 Å and all of the Co–Gd pairs at 4.51 Å)", "energy_meV_per_magnetic_atom": 5.9}]}, "structure": {"cell": {"a": 3.779, "b": 5.841, "c": 11.611}, "sites": [["Ba", "2a", 0, 0, 0], ["Gd", "4j", 0.5, 0, 0.2964], ["Co", "2c", 0.5, 0.5, 0], ["O", "2d", 0.5, 0, 0.5], ["O", "8l", 0, 0.242, 0.3512]], "relaxed_in": "r²SCAN+U (U = 2.3 eV on Co)", "starting_structure": "a measured one from the Crystallography Open Database"}, "ground_state": {"method": "r²SCAN+U", "program": "dft", "energy_above_hull_meV_per_atom": 0}, "notes_on_the_results": {"notes": ["By their coarse meshes of k-points, the list's energies can be several meV off.", "Co spins are opposed in all of the Co–Co pairs at 3.78 Å. Gd spins are opposed in half of the Gd–Gd pairs at 3.64 Å and in all at 3.78 Å. The spins form (101) layers 1.1 to 1.5 Å apart, three up and three down. The pairs of Co spins that O bridges at over 140° are Co–O–Co at 3.78 Å (180°), all opposed.", "This is the lowest state found from 11 collinear starts. The list's distances and energies, per Gd or Co atom, are from rougher runs with fewer k-points, on the structure relaxed from parallel spins. With the two compared states relaxed and with the full k-points, this state lies 21 meV per Gd or Co atom below parallel spins. The list leaves out further states, from −13.4 up.", "The electrons with a U may settle in several states, and this is the lowest that a search found in this cell."]}}